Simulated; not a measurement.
{"formula": "MgMo2O7", "space_group": "P2_1", "property": "Seebeck coefficient against doping and temperature", "of": {"carriers": "holes"}, "method": {"name": "Boltzmann equation at a constant relaxation time, on HSE06's bands with spin–orbit coupling, as our own script fitted them to its levels and r²SCAN's", "program": "The DFT code and BoltzTraP2 26.3.1", "known_error": "In our only tests with gaps over 1 eV in r²SCAN, on three oxides and TiCoSb, whose gaps reach 2.2 eV, it fell short of all 14 measured coefficients, typically by a third."}, "notes": ["BoltzTraP2 interpolated the bands from 40 k-points that symmetry leaves distinct, and misses further points near the edges by about 2 meV.", "Each mass is that of one parabolic band with as many holes and the same conductivity or Seebeck coefficient.", "The values without an axis are for grains of all orientations side by side. In so low a symmetry the axes are the conductivity's principal ones, which are found anew at each doping and temperature.", "While one sign of carrier conducts, the coefficient depends on how the relaxation time changes with energy, and not on its length. The second set of values has scattering in proportion to the density of states, which in doped crystals missed measurements by more, nearly always falling short, and sometimes had the wrong sign.", "Doping only moves the Fermi level in the static crystal's bands, which is crude at 10²¹ per cm³. Phonon drag and polarons are left out, and whether the crystal can be so doped or so heated isn't calculated.", "The remaining notes are on the crystal's structure and ground state.", "In a wide-gap oxide of Ti, V, Nb, Ta, Mo or W, the gap in r²SCAN is typically 0 to 15% below the measured edge of absorption, by our tests."], "caution": "Some of these results are doubtful; see the notes after them.", "structure": {"cell": {"a": 6.824, "b": 6.564, "c": 7.281, "beta": 102.82}, "sites": [["Mg", "2a", 0.03, 0, 0.1012], ["Mo", "2a", 0.0915, 0.4927, 0.3444], ["Mo", "2a", 0.4431, 0.4013, 0.7664], ["O", "2a", 0.0199, 0.3087, 0.1625], ["O", "2a", 0.0788, 0.7163, 0.2144], ["O", "2a", 0.0777, 1.0094, 0.5148], ["O", "2a", 0.2562, 0.4794, 0.8806], ["O", "2a", 0.3286, 0.0278, 0.1458], ["O", "2a", 0.342, 0.454, 0.5043], ["O", "2a", 0.4769, 0.1467, 0.7914]], "relaxed_in": "r²SCAN", "starting_structure": "a calculated one from the Alexandria database"}, "values": {"net_doping_per_cm3": [1e+18, 1e+19, 1e+20, 1e+21], "seebeck_coefficient_microvolt_per_K": {"300 K": [824, 625, 426, 224], "600 K": [852, 654, 455, 255], "900 K": [882, 684, 486, 287]}, "seebeck_coefficient_with_scattering_by_density_of_states_microvolt_per_K": {"300 K": [848, 650, 452, 254], "600 K": [884, 686, 487, 288], "900 K": [916, 718, 520, 321]}, "seebeck_coefficient_by_axis_microvolt_per_K": {"best conducting": {"300 K": [821, 623, 424, 221], "600 K": [851, 653, 454, 254], "900 K": [879, 681, 482, 294]}, "second": {"300 K": [829, 631, 432, 229], "600 K": [859, 660, 462, 261], "900 K": [889, 691, 493, 283]}, "third": {"300 K": [819, 620, 422, 218], "600 K": [844, 646, 447, 246], "900 K": [875, 677, 479, 280]}}, "conductivity_over_relaxation_time_1e18_per_ohm_m_s": {"300 K": [0.00067, 0.0067, 0.066, 0.62], "600 K": [0.0004, 0.004, 0.04, 0.38], "900 K": [0.0003, 0.003, 0.03, 0.29]}, "conductivity_over_relaxation_time_by_axis_1e18_per_ohm_m_s": {"best conducting": {"300 K": [0.0008, 0.008, 0.08, 0.75], "600 K": [0.00048, 0.0048, 0.047, 0.45], "900 K": [0.00036, 0.0036, 0.036, 0.35]}, "second": {"300 K": [0.00073, 0.0073, 0.072, 0.69], "600 K": [0.00046, 0.0046, 0.045, 0.44], "900 K": [0.00036, 0.0036, 0.036, 0.34]}, "third": {"300 K": [0.00047, 0.0047, 0.046, 0.43], "600 K": [0.00027, 0.0027, 0.027, 0.25], "900 K": [0.00019, 0.0019, 0.019, 0.19]}}, "fermi_level_below_the_valence_band_top_eV": {"300 K": [-0.22, -0.16, -0.1, -0.03], "600 K": [-0.46, -0.34, -0.22, -0.1], "900 K": [-0.71, -0.53, -0.35, -0.17]}, "conductivity_mass_in_electron_masses": {"300 K": [42, 42, 43, 45], "600 K": [70, 70, 71, 74], "900 K": [93, 93, 93, 96]}, "seebeck_mass_in_electron_masses": {"300 K": [13, 13, 13, 12], "600 K": [8.1, 8.1, 8.0, 7.6], "900 K": [6.8, 6.8, 6.8, 6.6]}, "highest_power_factor_over_relaxation_time_1e10_W_per_m_K2_s": {"300 K": 3.1, "600 K": 2.5, "900 K": 2.4}, "doping_at_that_power_factor_per_cm3": {"300 K": 1e+21, "600 K": 1e+21, "900 K": 1e+21}, "seebeck_coefficient_at_that_power_factor_microvolt_per_K": {"300 K": 224, "600 K": 255, "900 K": 287}, "gap_of_these_bands_eV": 5.11}, "ground_state": {"method": "r²SCAN", "program": "dft", "energy_above_hull_meV_per_atom": 100, "magnetic_order": "none"}, "notes_on_the_results": {"notes": ["The holes are so heavy that they may hop rather than move in bands, which the calculation assumes.", "The bands are r²SCAN's, corrected by a fit to HSE06's own levels at 38 k-points. Near the edges the fit misses a point that is left out of it by about 2 meV, on average.", "The bands have a gap of 5.11 eV, against a gap of 4.03 eV in r²SCAN with spin–orbit coupling.", "Within 0.3 eV of their top, the valence bands have maxima at the zone-boundary point k = (0, 0.5, 0) (one valley, shared by 2 bands), at a point near k = (0.25, 0, −0.4) (2 valleys, in one spin–orbit branch, 0.11 eV lower), at the zone-boundary point k = (0.5, 0, −0.5) (one valley, in one spin–orbit branch, 0.13 eV lower), at the zone-boundary point k = (0, 0, 0.5) (one valley, in one spin–orbit branch, 0.15 eV lower) and further off at other points. Here k is in the reciprocal axes of the conventional cell. Valleys with a barrier of under 15 meV between them count as one. Where the coupling parts the spins, a valley that is named for a point may lie beside it.", "The highest power factor is sought among the dopings of 10¹⁷ to 10²¹ per cm³ that give the coefficient the carriers' own sign, and leave the Fermi level within 0.5 eV of the gap. At 300, 600 and 900 K it is still rising at one of those limits.", "The remaining notes are on the crystal's structure and ground state.", "The crystal's relaxation moved far from the starting structure.", "Another structure of this formula, a measured one (COD 2106441) in space group P2_1/c, lies 94 meV per atom below the crystal."]}, "run_times": {"this_property": ["r²SCAN+SOC single point with band energies, 4 runs (20 atoms, 30 k-points): from 15 s (bands at 4 k-points) to 41 s (bands at 40 k-points) on 16 vCPUs (AMD EPYC), summing to 2.0 min.", "Gaussian-process model of a hybrid's correction to the bands, 3 runs: 1 to 2 s each on 4 vCPUs (AMD EPYC), summing to 5 s.", "HSE06+SOC single point with band energies, 3 runs (20 atoms, 18 k-points, light settings): from 96 s (bands at 9 k-points) to 2.6 min (bands at 12 k-points) on 32 vCPUs (AMD EPYC), summing to 5.9 min.", "BoltzTraP2, band interpolation and Boltzmann transport (20 atoms, 44 bands, 40 irreducible k-points): 9 s on 4 vCPUs (AMD EPYC).", "BoltzTraP2, band interpolation and search for valleys (20 atoms, 44 bands, 40 irreducible k-points): 3 s on 4 vCPUs (AMD EPYC).", "Together these used 3.7 vCPU-hours."]}}